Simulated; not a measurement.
{"material": "amorphous SiO₂/largely crystalline HfO₂ with an oxide layer of 75% Mg and 25% Ta", "family": "dipole layers between amorphous silica and largely crystalline hafnia", "design": {"dopant": "Mg", "codopant": "Ta", "share": 25}, "added_cations_1e14_per_cm2": {"Mg": 5.44, "Ta": 1.81}, "method": "Learned potentials made this structure. NEP89 quenched the two films, and PET-MAD relaxed them, and then, with every mass set to 25 u, melted the middle of the stack at 5000 K, held it at 3200 K for 4.5 ps, cooled it to 1400 K in 9 ps and then to 100 K, and relaxed it. r²SCAN at 500 eV (PAW, Γ point, dipole correction) then relaxed it for up to 12 steps, towards 0.12 eV/Å. Atoms tagged 0 stayed where the potentials put them, and those tagged 2 moved as one body. The undoped stacks' and crystalline oxides' values were calculated beforehand in the DFT code, with the same PAW files. A threshold shift is the vacuum step of a blank, which is the same stack with a layer of HfO₂, less this stack's.", "check_against_measurements": "This method missed its check: for six elements, differences between mean shifts were 0.32 V off, where 0.25 was allowed and predicting no change gives 0.44. That supports a large change's direction, and not its size. The other quantities are unchecked.", "limits": "There is no silicon channel, gate metal or fixed charge, and the layer was put at the interface by hand. The potentials have no explicit long-range electrostatics. PET-MAD's energies favour large dipoles more than r²SCAN's do, so it probably exaggerates differences between layers. The slab's free faces can set its gap. The melt's height is fixed by an assumed volume for each oxide, which the added thickness mostly repeats.", "note": "This is one small glass. Its step scatters from glass to glass by 0.6 to 1.2 V, depending on the layer, so only the mean of many is a prediction. A state's shares are as the DFT code divides it among the atoms, and another division would give other shares.", "zero_of_the_shifts": "The blank only adds HfO₂ to HfO₂, which should shift nothing, yet its vacuum step lies 0.26 ± 0.05 V from that of the stack with no layer, for an unknown cause. So the zero of these shifts is unsure by about that much, and those from the blank were mostly more negative than the measured ones.", "threshold_shift_of_all_cells_V": {"mean": -0.267, "standard_error": 0.081, "cells": 128, "mean_from_the_stack_with_no_layer": -0.003}, "r2SCAN": {"vacuum_step_hafnia_less_silica_eV": -3.443, "slab_gap_eV": 2.395, "highest_filled_state_shares": {"O": 0.95, "Si": 0.04, "Hf": 0.0, "Mg": 0.01, "Ta": 0.0}, "lowest_empty_state_shares": {"O": 0.39, "Si": 0.0, "Hf": 0.6, "Mg": 0.0, "Ta": 0.0}, "threshold_shift_V": 1.516, "largest_force_left_eV_per_angstrom": 0.399, "dopants": {"Mg": {"effective_coordination_number": 3.88, "oxygen_bond_angstrom": 2.001, "share_of_its_oxygens_on_Si": 0.41, "share_of_its_oxygens_on_Hf": 0.55}, "Ta": {"effective_coordination_number": 4.36, "oxygen_bond_angstrom": 1.905, "share_of_its_oxygens_on_Si": 0.33, "share_of_its_oxygens_on_Hf": 0.33}}, "Si_O_Si_bridges": 42, "oxygens_on_one_Si": 12, "O_O_bonds": 0}, "structure_from_the_learned_potentials": {"cell_angstrom": [10.5, 10.5, 29.0], "elements": "O O O O Si O O Si Si Si O O Si O O O O Si Si O O O O O Si Si O Si O O O O O Si Si Si O Si Si Si Si O O O O O O Si O O O O O O O O O O Si Si Si O O Si O O Si O O O Si O O O O O Hf O O Hf O O O O Hf O O O O O O O Hf O Hf O Hf O O Hf O O Hf Hf Hf Hf O Hf Hf O O Hf O O Hf O O O O O O Hf Hf O Hf O O O O O Hf Hf Hf O O Hf O Hf O O Hf O O O O Mg O O O Mg O Mg O Ta O Mg O Mg O O O Ta Mg", "tags": "1011010000011000100100010110010101111111100011011001010111101110100100012111122221221221111122111222111211122112121221212111211212122222122112221111111111111111111", "positions_angstrom": [[2.222, 5.966, 10.691], [8.428, 9.501, 7.634], [1.295, 2.724, 9.75], [8.384, 7.391, 14.392], [6.46, 1.243, 6.157], [8.004, 6.44, 11.509], [7.334, 5.438, 5.874], [0.918, 10.482, 6.671], [5.293, 10.36, 8.402], [8.407, 6.592, 6.332], [3.147, 2.494, 6.24], [1.121, 10.182, 12.627], [7.915, 8.037, 11.407], [2.041, 4.934, 6.21], [6.105, 4.55, 8.124], [6.341, 0.931, 7.75], [5.328, 0.081, 10.026], [0.314, 2.493, 8.484], [7.405, 8.448, 8.329], [3.146, 8.999, 9.722], [0.814, 1.424, 7.394], [8.409, 8.034, 5.502], [5.873, 8.886, 7.94], [4.791, 5.447, 10.098], [0.693, 5.272, 7.078], [7.001, 8.262, 14.182], [5.434, 1.343, 12.27], [3.574, 0.929, 6.285], [9.287, 2.164, 8.877], [5.212, 2.759, 9.963], [3.861, 0.274, 7.761], [7.246, 9.773, 14.853], [2.281, 0.068, 5.773], [1.616, 9.349, 9.427], [8.32, 0.528, 14.871], [9.897, 7.452, 14.947], [1.386, 3.029, 14.636], [0.955, 6.52, 9.865], [8.796, 2.346, 10.431], [9.068, 5.189, 11.415], [10.112, 9.64, 12.834], [7.872, 6.982, 7.824], [10.147, 10.115, 5.723], [5.003, 0.852, 5.487], [6.844, 8.55, 12.544], [0.75, 8.108, 10.073], [0.218, 3.897, 7.743], [5.867, 1.497, 10.782], [1.28, 0.268, 10.193], [9.927, 5.966, 6.307], [1.153, 6.205, 8.306], [4.128, 7.162, 12.063], [7.592, 0.254, 5.497], [9.24, 0.278, 13.565], [3.555, 4.084, 8.251], [7.479, 1.448, 10.617], [3.772, 4.491, 12.183], [10.165, 5.721, 10.356], [1.146, 1.688, 11.013], [6.264, 4.364, 6.492], [3.719, 5.831, 11.237], [9.286, 8.864, 11.726], [0.233, 6.11, 15.149], [4.898, 4.13, 9.164], [10.035, 1.833, 11.399], [6.743, 2.852, 6.042], [3.355, 4.049, 6.625], [2.149, 2.234, 12.193], [0.94, 9.397, 7.875], [4.732, 4.597, 5.937], [8.635, 9.6, 6.024], [7.444, 8.498, 9.943], [4.34, 9.502, 21.698], [5.728, 4.648, 19.326], [5.472, 4.521, 16.352], [7.897, 9.514, 17.902], [0.712, 1.928, 16.178], [7.108, 0.756, 23.457], [1.811, 9.501, 21.491], [0.568, 2.503, 23.08], [7.108, 7.759, 23.469], [2.794, 5.786, 17.572], [7.108, 4.252, 23.463], [4.665, 4.257, 23.506], [3.919, 0.728, 17.796], [4.665, 7.751, 23.508], [4.344, 2.505, 21.692], [4.986, 2.596, 18.028], [7.99, 0.893, 19.83], [8.169, 4.078, 19.831], [3.001, 4.153, 19.737], [9.414, 0.784, 16.081], [5.813, 2.503, 23.086], [9.587, 9.502, 21.7], [1.891, 6.025, 19.373], [2.945, 9.545, 17.788], [6.662, 2.448, 19.412], [4.666, 0.755, 23.508], [7.06, 6.012, 21.508], [5.812, 9.502, 23.089], [9.973, 8.233, 16.333], [2.986, 7.69, 19.919], [9.416, 8.165, 18.169], [0.563, 6.003, 23.082], [1.575, 2.626, 19.357], [1.788, 9.303, 19.328], [2.652, 7.87, 14.876], [3.225, 7.753, 21.977], [5.808, 6.004, 23.089], [8.289, 7.822, 19.935], [10.406, 2.14, 18.3], [8.472, 7.755, 21.991], [2.386, 2.262, 17.488], [7.058, 9.504, 21.504], [5.971, 2.606, 16.056], [4.342, 6.005, 21.689], [9.921, 4.257, 23.51], [8.587, 6.015, 17.981], [1.862, 7.756, 23.455], [5.728, 7.565, 14.75], [9.588, 6.007, 21.696], [9.293, 4.052, 18.025], [6.687, 9.399, 19.426], [2.627, 0.821, 19.749], [3.228, 4.254, 21.974], [0.187, 8.501, 13.931], [10.477, 9.866, 18.682], [1.815, 2.506, 21.491], [3.064, 5.1, 14.53], [1.862, 4.25, 23.448], [4.357, 4.524, 17.935], [3.23, 0.753, 21.974], [8.476, 4.255, 21.989], [9.922, 0.755, 23.509], [9.591, 2.507, 21.696], [0.567, 9.501, 23.081], [5.891, 7.617, 19.013], [8.479, 0.754, 21.986], [1.862, 0.751, 23.445], [0.626, 7.467, 18.996], [7.112, 6.119, 19.414], [1.812, 6.01, 21.496], [9.919, 7.751, 23.513], [7.064, 2.509, 21.502], [4.46, 2.619, 14.48], [9.053, 0.668, 18.113], [9.94, 3.598, 16.203], [5.025, 0.788, 16.144], [7.603, 2.672, 17.639], [2.069, 6.226, 15.768], [7.324, 1.816, 14.809], [4.247, 9.069, 11.3], [8.371, 3.88, 10.729], [3.041, 3.431, 13.565], [1.818, 0.32, 15.437], [10.345, 4.354, 14.437], [3.801, 9.864, 13.317], [4.178, 6.79, 14.002], [9.644, 4.8, 12.82], [0.495, 4.482, 19.097], [5.454, 0.471, 19.167], [2.191, 9.532, 14.152], [5.188, 0.661, 13.997]]}, "structure_after_r2SCAN": {"cell_angstrom": [10.5, 10.5, 29.0], "elements": "O O O O Si O O Si Si Si O O Si O O O O Si Si O O O O O Si Si O Si O O O O O Si Si Si O Si Si Si Si O O O O O O Si O O O O O O O O O O Si Si Si O O Si O O Si O O O Si O O O O O Hf O O Hf O O O O Hf O O O O O O O Hf O Hf O Hf O O Hf O O Hf Hf Hf Hf O Hf Hf O O Hf O O Hf O O O O O O Hf Hf O Hf O O O O O Hf Hf Hf O O Hf O Hf O O Hf O O O O Mg O O O Mg O Mg O Ta O Mg O Mg O O O Ta Mg", "tags": "1011010000011000100100010110010101111111100011011001010111101110100100012111122221221221111122111222111211122112121221212111211212122222122112221111111111111111111", "positions_angstrom": [[2.013, 5.804, 10.69], [8.428, 9.501, 7.634], [1.242, 2.631, 9.802], [7.878, 7.177, 14.152], [6.46, 1.243, 6.157], [7.795, 6.322, 11.462], [7.334, 5.438, 5.874], [0.918, 10.482, 6.671], [5.293, 10.36, 8.402], [8.407, 6.592, 6.332], [3.147, 2.494, 6.24], [0.65, 10.117, 12.828], [7.654, 7.912, 11.407], [2.041, 4.934, 6.21], [6.105, 4.55, 8.124], [6.341, 0.931, 7.75], [5.255, 0.031, 10.02], [0.314, 2.493, 8.484], [7.405, 8.448, 8.329], [3.066, 8.884, 9.714], [0.814, 1.424, 7.394], [8.409, 8.034, 5.502], [5.873, 8.886, 7.94], [4.669, 5.331, 10.234], [0.693, 5.272, 7.078], [6.477, 8.037, 14.028], [5.274, 1.275, 12.236], [3.574, 0.929, 6.285], [9.287, 2.164, 8.877], [5.177, 2.734, 9.941], [3.861, 0.274, 7.761], [6.736, 9.533, 14.722], [2.281, 0.068, 5.773], [1.548, 9.272, 9.437], [7.654, 0.381, 14.846], [9.203, 7.43, 15.049], [0.758, 2.932, 14.744], [0.816, 6.473, 9.844], [8.69, 2.284, 10.392], [8.948, 5.149, 11.367], [9.618, 9.646, 13.049], [7.872, 6.982, 7.824], [10.147, 10.115, 5.723], [5.003, 0.852, 5.487], [6.375, 8.359, 12.378], [0.63, 8.062, 10.082], [0.218, 3.897, 7.743], [5.769, 1.449, 10.763], [1.23, 0.143, 10.312], [9.927, 5.966, 6.307], [1.153, 6.205, 8.306], [3.811, 7.066, 12.088], [7.592, 0.254, 5.497], [8.661, 0.349, 13.566], [3.555, 4.084, 8.251], [7.38, 1.383, 10.59], [3.432, 4.445, 12.354], [9.971, 5.711, 10.254], [0.968, 1.575, 11.018], [6.264, 4.364, 6.492], [3.492, 5.705, 11.278], [8.957, 8.732, 11.943], [-0.353, 6.174, 15.337], [4.898, 4.13, 9.164], [9.873, 1.716, 11.384], [6.743, 2.852, 6.042], [3.355, 4.049, 6.625], [1.836, 2.127, 12.304], [0.94, 9.397, 7.875], [4.732, 4.597, 5.937], [8.635, 9.6, 6.024], [7.398, 8.476, 9.937], [3.145, 9.201, 21.81], [4.622, 4.252, 19.415], [4.414, 4.104, 16.588], [6.813, 9.263, 18.006], [-0.057, 1.852, 16.204], [5.914, 0.455, 23.57], [0.616, 9.199, 21.604], [-0.626, 2.201, 23.192], [5.914, 7.457, 23.582], [1.844, 5.465, 17.707], [5.914, 3.95, 23.576], [3.471, 3.955, 23.618], [2.867, 0.363, 17.66], [3.471, 7.449, 23.621], [3.15, 2.203, 21.805], [4.142, 2.081, 18.204], [6.827, 0.606, 19.919], [7.122, 3.8, 19.937], [1.906, 3.868, 19.92], [8.69, 0.626, 16.105], [4.619, 2.202, 23.199], [8.393, 9.201, 21.813], [0.839, 5.751, 19.439], [1.73, 9.25, 17.788], [5.749, 2.307, 19.512], [3.472, 0.454, 23.621], [5.865, 5.71, 21.621], [4.618, 9.201, 23.202], [8.692, 8.02, 16.44], [1.846, 7.42, 20.042], [8.289, 7.862, 18.29], [-0.631, 5.702, 23.195], [0.526, 2.336, 19.484], [0.678, 9.03, 19.392], [2.144, 7.85, 14.905], [2.031, 7.451, 22.09], [4.614, 5.702, 23.202], [7.162, 7.462, 20.044], [9.489, 1.861, 18.298], [7.278, 7.453, 22.103], [1.571, 2.28, 17.651], [5.864, 9.203, 21.617], [5.129, 2.276, 16.224], [3.148, 5.704, 21.802], [8.726, 3.955, 23.623], [7.472, 5.694, 18.068], [0.667, 7.455, 23.568], [5.241, 7.325, 14.654], [8.394, 5.705, 21.809], [8.34, 3.831, 18.041], [5.556, 9.058, 19.486], [1.454, 0.519, 19.836], [2.034, 3.953, 22.087], [-0.461, 8.672, 14.348], [9.321, 9.545, 18.899], [0.621, 2.204, 21.604], [2.386, 5.069, 14.616], [0.668, 3.948, 23.561], [3.161, 3.939, 18.047], [2.036, 0.452, 22.087], [7.282, 3.954, 22.102], [8.727, 0.453, 23.621], [8.397, 2.205, 21.809], [-0.627, 9.199, 23.194], [4.783, 7.254, 19.059], [7.284, 0.453, 22.099], [0.667, 0.45, 23.558], [-0.412, 7.139, 18.894], [5.96, 5.784, 19.48], [0.618, 5.708, 21.608], [8.725, 7.45, 23.626], [5.87, 2.207, 21.615], [3.838, 2.472, 14.506], [8.056, 0.4, 18.143], [9.199, 3.544, 16.269], [4.169, 0.504, 16.16], [6.751, 2.425, 17.713], [1.501, 6.256, 15.889], [6.508, 1.542, 14.916], [4.19, 8.891, 11.255], [8.267, 3.804, 10.749], [2.488, 3.407, 13.631], [1.346, 0.342, 15.665], [9.871, 4.414, 14.536], [3.352, 9.858, 13.428], [3.592, 6.674, 13.996], [9.616, 4.838, 12.764], [-0.573, 4.204, 19.244], [4.082, -0.29, 19.079], [1.774, 9.571, 14.294], [4.731, 0.673, 13.895]]}, "run_times": ["melt and quench of 2 cells with the learned potential PET-MAD, 64 runs (163 atoms): 2,509 to 5,820 s each on 4 vCPUs (AMD EPYC, Intel Xeon).", "r²SCAN relaxation, 128 runs (163 atoms): 96 to 949 s each on 16 vCPUs (AMD EPYC, Intel Xeon).", "HSE06 single point, 4 runs (163 atoms): 372 to 1,101 s each on 16 vCPUs (AMD EPYC, Intel Xeon)."]}